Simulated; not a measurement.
{"stack_from_the_bottom_up": "C54 TiSi2(001) | 4 atomic planes of Ta(110) | Mo(110)", "subject": "The electrical resistance and the adhesion of a thin crystalline layer between two conductors, as at the floor of a via in a chip's wiring.", "series": ["C54 TiSi2(001) | 4 atomic planes of Ta(110) | another conductor (what changes is that conductor, and with it the match of the lattices)", "Mo(110) | 4 atomic planes of Ta(110) | another conductor (what changes is that conductor, and with it the match of the lattices)", "Liners between C54 TiSi2(001) and Mo(110) (what changes is the liner, which is one sheet, a film of about 1 nm, or a few such films)"], "method": {"structure": "Plane-wave PAW r²SCAN in our DFT code, at 0 K, with a smooth cutoff centred on 450 eV and no spin–orbit coupling. The slab has 230 atoms and 116 Å², with vacuum beyond it and a dipole correction. Its crystals share one plane lattice, at which each bulk was relaxed along the normal. Each lead's outer planes keep that bulk's spacing, and the upper ones move as one block. The rest was relaxed with 8 k-points in the plane and 0.2 eV of Gaussian smearing, without spin.", "search": "The learned potentials PET-MAD-XS and PET-MAD proposed forms, in 360 relaxations and short anneals. Those varied each crystal's translation and twin, and the number of each lead's atoms at its face (by whole formula units), which come from or go to its bulk. 2 of 2 independent searches ended within 0.01 J/m² of PET-MAD's lowest. r²SCAN relaxed 6 forms, and the lowest that kept both leads' crystals whole is given. The faces, their terminations and orientation, and the repeat were chosen, and not searched. The interfaces were kept sharp, so mixing and reaction weren't tried.", "resistance": "Landauer transmission at zero bias between two semi-infinite perfect crystals, from plane-wave PAW DFT in our DFT code, in r²SCAN, PBEsol and LAK (the meta-GGA of Lebeda, Aschebrock and Kümmel), all on one structure. The junction's potential comes from a slab of 418 atoms, with about 15 Å or more of each crystal, k-points that span 38 Å or more, a Gaussian smearing of 0.1 eV and no search for lower electronic states. Each crystal's potential comes from a bulk run of its own. The plane waves fade out smoothly around 450 eV in r²SCAN, 330 eV in PBEsol and 570 eV in LAK. The conductance per area, G, is averaged over the electrons' energies at 300 K, with the atoms at rest, and is summed over 50 inequivalent k-points in r²SCAN, on a fixed mesh of 12×8. With G₁ and G₂ the perfect crystals' ballistic conductances, the specific resistance is 1/G − (1/G₁ + 1/G₂)/2, a formula that takes the arriving electrons' directions to be randomised. 1 fΩ m² is 10⁻¹⁵ Ω m².", "adhesion": "The work of adhesion parts two materials. A bare lead is left with a perfect, pure face, for which any atoms come from or go to its bulk, and a film stays on its other side. Each half keeps the stack's plane lattice, and was shaken and relaxed by r²SCAN, with no search for reconstructions. The energies are single points with 14 k-points and 0.15 eV of smearing, extrapolated to none, each with a search for lower electronic states, which tries other magnetic orders in r²SCAN only. PBEsol and RPBE use r²SCAN's structures, scaled evenly to their own mean volume of the two leads."}, "checks_and_errors": {"resistance": "This method missed its lab check. On sharp joins of 27 pairs of elemental metals, the main method differed from the resistances measured in cold, mostly sputtered multilayers by a factor of 1.8 on average, with 16 too high, and several off by over threefold. A magnet counted by a quarter of the sum of its two spins' resistances. Without the 4 pairs that mix most in those samples the mean factor was 1.6. Where two pairs' measurements differ by over 75%, it ordered them rightly 83% of the time. Through a layer of h-BN it was many orders of magnitude under the one measurement, whose transferred sheet may not have been in clean contact. We found no usable measurement for a conducting liner, a residue or a compound's join. As a second code, SIESTA with TBtrans repeated 88 of our smaller junctions in PBEsol, on the same structures and by the same formula. Of those, 53 had a liner or residue, and 81 were drawn at random. It gave no result on 2 more. It hadn't finished 2 more. Our DFT code's whole resistance differed from SIESTA's by a median 1.9%, and by at most 17%.", "adhesion": "Works of adhesion missed our lab check, on 12 similar pairs, nearly all with Cu. Clean cells at 0 K differed from the measurements, most of which were made hot, by 99% of their size on average (10 too high).", "our_tests_of_these_stacks": "In 12 stacks, longer leads with refined k-points moved the resistance by under 4%, but by 9% through graphene. In eight, denser k-points moved the work by under 1%. Relaxing 4 Å more of each lead moved the work by up to 3%, and the resistance by up to 4% in six joins and by 5, 9 and 21% through three crystalline films. In 11 such stacks drawn at random, a search of twice the effort from another seed found a form over 0.01 J/m² lower once, by 0.08 J/m². The match matters more: Mo(001) | TiN(001) | Mo(001) had about three times the resistance and twice the adhesion with Mo[100] along TiN[110], atom for atom, as with their cube axes aligned, at 8:9 cells. ", "limits": "The film has no vacancies or grain boundaries, and its atoms are at rest, so it lacks a real film's own resistivity, and its resistance needn't rise with its thickness. A real liner is often amorphous, off its formula or oxidised. A small repeat has no widely spaced misfit dislocations, and fixes the crystals' orientation and strain."}, "layers_in_r²SCAN": {"lower TiSi2": {"crystal": "C54", "axes_of_its_indices_A": [4.8, 8.2, 8.5], "surface_cells": 6, "principal_strains_in_the_plane_percent": [0.8, -2.6], "strain_along_the_normal_percent": 0.0}, "Ta": {"crystal": "bcc", "surface_cells": 15, "principal_strains_in_the_plane_percent": [4.0, -3.9], "height_from_its_lowest_atom_to_its_highest_A": 7.19, "mean_and_largest_distance_of_an_atom_from_its_crystal's_site_A": [0.09, 0.25], "least_angle_between_its_closest_rows_and_those_of_the_crystal_below_deg": 1}, "upper Mo": {"crystal": "bcc", "surface_cells": 16, "principal_strains_in_the_plane_percent": [2.3, 0.7], "strain_along_the_normal_percent": -1.3, "least_angle_between_its_closest_rows_and_those_of_the_crystal_below_deg": 0}, "atoms_added_to_the_lower_and_the_upper_lead's_perfect_face": [0, 0]}, "resistance": {"by_method": {"r²SCAN": {"specific_resistance_fOhm_m2": 2.73, "conductance_per_fOhm_m2": 0.2435, "perfect_crystal's_ballistic_conductance_per_fOhm_m2": {"lower TiSi2": 0.534, "upper Mo": 1.13}, "percent_of_channels_reflected": {"lower TiSi2": 54.4, "upper Mo": 78.5}, "percent_that_must_reflect_for_want_of_a_channel_at_the_same_wavevector_of_this_cell": {"lower TiSi2": 0.0, "upper Mo": 53.0}, "change_in_the_resistance_on_every_other_k_point_percent": 1.8}, "PBEsol": {"specific_resistance_fOhm_m2": 2.63, "conductance_per_fOhm_m2": 0.2501, "perfect_crystal's_ballistic_conductance_per_fOhm_m2": {"lower TiSi2": 0.533, "upper Mo": 1.17}, "percent_of_channels_reflected": {"lower TiSi2": 53.0, "upper Mo": 78.6}, "percent_that_must_reflect_for_want_of_a_channel_at_the_same_wavevector_of_this_cell": {"lower TiSi2": 0.0, "upper Mo": 54.0}, "change_in_the_resistance_on_every_other_k_point_percent": 1.4}, "LAK": {"specific_resistance_fOhm_m2": 2.88, "conductance_per_fOhm_m2": 0.234, "perfect_crystal's_ballistic_conductance_per_fOhm_m2": {"lower TiSi2": 0.537, "upper Mo": 1.08}, "percent_of_channels_reflected": {"lower TiSi2": 56.4, "upper Mo": 78.3}, "percent_that_must_reflect_for_want_of_a_channel_at_the_same_wavevector_of_this_cell": {"lower TiSi2": 0.0, "upper Mo": 50.0}, "change_in_the_resistance_on_every_other_k_point_percent": -1.4}}, "range_across_methods_as_percent_of_their_mean": 9.0, "what_it_adds_to_a_via_of_10_by_10_nm_in_r²SCAN_ohm": 27.3}, "adhesion": {"lower TiSi2 | Ta": {"work_of_adhesion_J_m2": {"r²SCAN": 4.17, "PBEsol": 4.28, "RPBE": 3.58}, "work_functions_of_the_parted_faces_in_r²SCAN_eV": {"lower half": 3.73, "upper half": 4.85}}, "Ta | upper Mo": {"work_of_adhesion_J_m2": {"r²SCAN": 5.19, "PBEsol": 5.35, "RPBE": 4.51}, "work_functions_of_the_parted_faces_in_r²SCAN_eV": {"lower half": 4.84, "upper half": 4.44}}}, "with_copper_for_comparison": {"Cu(111) | 4 atomic planes of Ta(110) | Cu(111)": {"specific_resistance_fOhm_m2": {"r²SCAN": 1.41, "PBEsol": 1.27, "LAK": 1.63}, "work_of_adhesion_J_m2": {"r²SCAN": 3.49, "PBEsol": 3.61, "RPBE": 2.76}}}, "bonds_and_charges_in_r²SCAN": {"lower TiSi2 | Ta": {"spacing_of_the_two_first_layers_A": 2.25, "their_ranges_of_heights_A": [0.37, 0.24], "pairs_of_the_two_materials": {"Si-Ta": {"shortest_A": 2.59, "within_3.07_A": {"per_nm2": 26.8, "mean_A": 2.73}}, "Ti-Ta": {"shortest_A": 2.74, "within_3.48_A": {"per_nm2": 13.8, "mean_A": 2.9}}}, "atoms_at_the_interface": {"lower TiSi2": {"Si": {"atoms": 12, "mean_bader_charge_e": -0.81}, "Ti": {"atoms": 6, "mean_bader_charge_e": 1.17}}, "Ta": {"Ta": {"atoms": 15, "mean_bader_charge_e": 0.16}}}}, "Ta | upper Mo": {"spacing_of_the_two_first_layers_A": 2.34, "their_ranges_of_heights_A": [0.1, 0.07], "pairs_of_the_two_materials": {"Ta-Mo": {"shortest_A": 2.72, "within_3.48_A": {"per_nm2": 42.3, "mean_A": 2.97}}}, "atoms_at_the_interface": {"Ta": {"Ta": {"atoms": 15, "mean_bader_charge_e": 0.15}}, "upper Mo": {"Mo": {"atoms": 16, "mean_bader_charge_e": -0.16}}}}, "the leads' deeper relaxed planes": {"lower TiSi2": {"Si": {"atoms": 24, "mean_bader_charge_e": -0.62}, "Ti": {"atoms": 12, "mean_bader_charge_e": 1.24}}, "upper Mo": {"Mo": {"atoms": 32, "mean_bader_charge_e": 0.01}}}, "net_bader_charge_e_per_nm2": {"lower TiSi2": -2.4, "Ta": 4.6, "upper Mo": -2.1}}, "notes": ["In LAK: a crystal's potential in the slab strays from its bulk's by over 0.15 eV somewhere, so the slab may be too short.", "r²SCAN found moments of up to 0.4 μB in the lower half of cut 1, counting the slab's far faces. The other methods' single points lost them, so those moments may be an artefact of r²SCAN."], "structure": {"about": "The relaxed slab. Its first 36 atoms and its next 32 are perfect crystal, which the lower and the upper lead continue.", "cell_A": [[8.2921, 0.0, 0.0], [0.398, 13.9583, 0.0], [0.0, 0.0, 43.0]], "atoms_A": [["Si", 5.943, 13.931, 8.635], ["Si", 1.466, 2.299, 8.635], ["Si", 5.678, 4.626, 8.635], ["Si", 1.598, 6.952, 8.635], ["Si", 5.811, 9.279, 8.635], ["Si", 1.731, 11.605, 8.635], ["Si", 2.747, 0.027, 8.635], ["Si", 6.959, 2.353, 8.635], ["Si", 2.879, 4.68, 8.635], ["Si", 7.092, 7.006, 8.635], ["Si", 3.012, 9.332, 8.635], ["Si", 7.224, 11.659, 8.635], ["Ti", 4.212, 2.326, 8.639], ["Ti", 0.133, 4.653, 8.639], ["Ti", 4.345, 6.979, 8.639], ["Ti", 0.265, 9.306, 8.639], ["Ti", 4.478, 11.632, 8.639], ["Ti", 0.0, 0.0, 8.639], ["Si", 5.185, 12.822, 6.504], ["Si", 0.707, 1.19, 6.504], ["Si", 4.919, 3.516, 6.504], ["Si", 0.84, 5.843, 6.504], ["Si", 5.052, 8.169, 6.504], ["Si", 0.972, 10.496, 6.504], ["Si", 3.506, 1.136, 6.504], ["Si", 7.718, 3.463, 6.504], ["Si", 3.638, 5.789, 6.504], ["Si", 7.851, 8.115, 6.504], ["Si", 3.771, 10.442, 6.504], ["Si", 7.983, 12.768, 6.504], ["Ti", 6.252, 1.163, 6.5], ["Ti", 2.173, 3.49, 6.5], ["Ti", 6.385, 5.816, 6.5], ["Ti", 2.305, 8.142, 6.5], ["Ti", 6.518, 10.469, 6.5], ["Ti", 2.438, 12.795, 6.5], ["Mo", 2.706, 9.594, 33.309], ["Mo", 4.829, 11.338, 33.309], ["Mo", 6.952, 13.083, 33.309], ["Mo", 0.385, 0.87, 33.309], ["Mo", 2.507, 2.614, 33.309], ["Mo", 4.63, 4.359, 33.309], ["Mo", 6.753, 6.104, 33.309], ["Mo", 0.584, 7.849, 33.309], ["Mo", 3.668, 6.976, 33.309], ["Mo", 5.791, 8.721, 33.309], ["Mo", 7.914, 10.466, 33.309], ["Mo", 1.744, 12.211, 33.309], ["Mo", 3.469, -0.003, 33.309], ["Mo", 5.592, 1.742, 33.309], ["Mo", 7.715, 3.487, 33.309], ["Mo", 1.545, 5.232, 33.309], ["Mo", 1.164, 10.03, 35.508], ["Mo", 3.287, 11.775, 35.508], ["Mo", 5.41, 13.519, 35.508], ["Mo", 7.134, 1.306, 35.508], ["Mo", 0.965, 3.051, 35.508], ["Mo", 3.088, 4.795, 35.508], ["Mo", 5.211, 6.54, 35.508], ["Mo", 7.333, 8.285, 35.508], ["Mo", 2.126, 7.413, 35.508], ["Mo", 4.249, 9.157, 35.508], ["Mo", 6.371, 10.902, 35.508], ["Mo", 8.494, 12.647, 35.508], ["Mo", 1.927, 0.433, 35.508], ["Mo", 4.05, 2.178, 35.508], ["Mo", 6.172, 3.923, 35.508], ["Mo", 8.295, 5.668, 35.508], ["Si", 1.072, 10.509, 15.119], ["Si", 5.097, 12.854, 15.235], ["Si", 0.658, 1.342, 15.135], ["Si", 4.926, 3.512, 15.01], ["Si", 0.862, 5.733, 15.155], ["Si", 5.26, 8.147, 15.251], ["Si", 7.788, 12.801, 15.246], ["Si", 3.492, 1.255, 15.138], ["Si", 7.701, 3.446, 15.011], ["Si", 3.686, 5.636, 15.153], ["Si", 7.937, 8.102, 15.241], ["Si", 3.662, 10.439, 15.118], ["Ti", 2.316, 12.883, 15.052], ["Ti", 6.187, 1.167, 14.952], ["Ti", 2.172, 3.492, 14.878], ["Ti", 6.454, 5.805, 14.97], ["Ti", 2.428, 8.062, 15.06], ["Ti", 6.514, 10.477, 15.104], ["Si", 3.825, 12.781, 12.962], ["Si", 7.648, 1.137, 12.884], ["Si", 3.595, 3.461, 12.828], ["Si", 7.829, 5.792, 12.894], ["Si", 3.763, 8.112, 12.939], ["Si", 7.953, 10.438, 12.988], ["Si", 0.982, 12.825, 12.934], ["Si", 4.806, 1.189, 12.882], ["Si", 0.749, 3.521, 12.827], ["Si", 4.989, 5.842, 12.896], ["Si", 0.918, 8.159, 12.969], ["Si", 5.08, 10.504, 12.989], ["Ti", 2.083, 1.175, 12.936], ["Ti", 6.317, 3.489, 12.882], ["Ti", 2.262, 5.805, 12.942], ["Ti", 6.489, 8.134, 12.982], ["Ti", 2.371, 10.47, 12.919], ["Ti", 6.546, 12.806, 12.979], ["Si", 3.074, 11.671, 10.788], ["Si", 6.877, 0.014, 10.786], ["Si", 2.799, 2.346, 10.766], ["Si", 7.03, 4.705, 10.77], ["Si", 2.953, 7.032, 10.806], ["Si", 7.15, 9.352, 10.814], ["Si", 1.79, 13.907, 10.802], ["Si", 5.608, 2.277, 10.767], ["Si", 1.547, 4.636, 10.768], ["Si", 5.76, 6.965, 10.79], ["Si", 1.668, 9.266, 10.79], ["Si", 5.885, 11.585, 10.814], ["Ti", 4.53, 13.941, 10.768], ["Ti", 8.349, 2.316, 10.747], ["Ti", 4.289, 4.667, 10.75], ["Ti", 0.212, 6.997, 10.773], ["Ti", 4.417, 9.317, 10.789], ["Ti", 0.325, 11.62, 10.788], ["Ta", 6.216, 11.908, 17.483], ["Ta", 6.838, 9.076, 17.491], ["Ta", 7.896, 6.384, 17.377], ["Ta", 0.751, 3.557, 17.25], ["Ta", 2.006, 0.772, 17.36], ["Ta", 3.455, 11.889, 17.331], ["Ta", 4.116, 9.127, 17.359], ["Ta", 5.085, 6.366, 17.291], ["Ta", 6.314, 3.511, 17.321], ["Ta", 7.557, 0.661, 17.286], ["Ta", 0.647, 11.847, 17.365], ["Ta", 1.305, 9.082, 17.341], ["Ta", 2.347, 6.253, 17.378], ["Ta", 3.585, 3.476, 17.257], ["Ta", 4.748, 0.64, 17.368], ["Ta", 6.948, 13.296, 19.729], ["Ta", 7.924, 10.493, 19.746], ["Ta", 0.584, 7.687, 19.718], ["Ta", 1.628, 4.9, 19.69], ["Ta", 2.717, 2.133, 19.687], ["Ta", 4.169, 13.306, 19.715], ["Ta", 5.124, 10.493, 19.749], ["Ta", 6.102, 7.682, 19.738], ["Ta", 7.151, 4.893, 19.696], ["Ta", 8.246, 2.133, 19.677], ["Ta", 1.411, 13.303, 19.716], ["Ta", 2.374, 10.492, 19.712], ["Ta", 3.342, 7.681, 19.722], ["Ta", 4.398, 4.883, 19.676], ["Ta", 5.497, 2.122, 19.69], ["Ta", 7.364, 0.748, 22.042], ["Ta", 0.489, 11.913, 22.064], ["Ta", 1.493, 9.112, 22.061], ["Ta", 2.515, 6.307, 22.026], ["Ta", 3.558, 3.518, 22.014], ["Ta", 4.602, 0.728, 22.035], ["Ta", 6.018, 11.879, 22.082], ["Ta", 7.024, 9.072, 22.089], ["Ta", 8.049, 6.276, 22.053], ["Ta", 0.801, 3.5, 22.026], ["Ta", 1.843, 0.734, 22.014], ["Ta", 3.26, 11.896, 22.034], ["Ta", 4.255, 9.088, 22.04], ["Ta", 5.27, 6.287, 22.033], ["Ta", 6.316, 3.516, 22.009], ["Ta", 8.224, 2.134, 24.343], ["Ta", 1.369, 13.323, 24.343], ["Ta", 2.396, 10.505, 24.367], ["Ta", 3.431, 7.637, 24.369], ["Ta", 4.464, 4.789, 24.389], ["Ta", 5.495, 1.998, 24.402], ["Ta", 6.911, 13.211, 24.428], ["Ta", 7.906, 10.483, 24.439], ["Ta", 0.613, 7.758, 24.433], ["Ta", 1.625, 5.022, 24.407], ["Ta", 2.653, 2.25, 24.386], ["Ta", 4.081, 13.375, 24.38], ["Ta", 5.107, 10.504, 24.371], ["Ta", 6.144, 7.664, 24.358], ["Ta", 7.183, 4.886, 24.342], ["Mo", 7.332, 8.307, 26.755], ["Mo", 1.153, 10.018, 26.761], ["Mo", 3.284, 11.784, 26.691], ["Mo", 5.43, 13.505, 26.747], ["Mo", 7.148, 1.265, 26.723], ["Mo", 0.956, 3.086, 26.712], ["Mo", 3.075, 4.804, 26.732], ["Mo", 5.215, 6.518, 26.697], ["Mo", 8.286, 5.701, 26.733], ["Mo", 2.107, 7.42, 26.748], ["Mo", 4.249, 9.153, 26.692], ["Mo", 6.388, 10.903, 26.761], ["Mo", 8.502, 12.617, 26.744], ["Mo", 1.921, 0.458, 26.699], ["Mo", 4.057, 2.17, 26.727], ["Mo", 6.183, 3.886, 26.707], ["Mo", 5.789, 8.711, 28.916], ["Mo", 7.914, 10.466, 28.918], ["Mo", 1.747, 12.219, 28.914], ["Mo", 3.472, -0.011, 28.902], ["Mo", 5.591, 1.746, 28.9], ["Mo", 7.715, 3.485, 28.907], ["Mo", 1.546, 5.227, 28.903], ["Mo", 3.666, 6.984, 28.905], ["Mo", 6.75, 6.096, 28.911], ["Mo", 0.583, 7.844, 28.914], ["Mo", 2.708, 9.602, 28.915], ["Mo", 4.83, 11.327, 28.913], ["Mo", 6.953, 13.087, 28.911], ["Mo", 0.387, 0.872, 28.908], ["Mo", 2.51, 2.608, 28.897], ["Mo", 4.628, 4.363, 28.898], ["Mo", 4.249, 9.154, 31.101], ["Mo", 6.369, 10.907, 31.106], ["Mo", 8.497, 12.643, 31.106], ["Mo", 1.927, 0.439, 31.1], ["Mo", 4.049, 2.179, 31.098], ["Mo", 6.174, 3.918, 31.1], ["Mo", 8.293, 5.67, 31.104], ["Mo", 2.128, 7.407, 31.104], ["Mo", 5.211, 6.534, 31.1], ["Mo", 7.33, 8.288, 31.107], ["Mo", 1.167, 10.025, 31.107], ["Mo", 3.287, 11.778, 31.101], ["Mo", 5.408, 13.523, 31.102], ["Mo", 7.137, 1.303, 31.102], ["Mo", 0.964, 3.054, 31.1], ["Mo", 3.089, 4.792, 31.099]]}, "run_times": ["r²SCAN relaxation of a bulk crystal, in our DFT code (6 atoms): 24 s on 16 vCPUs (AMD EPYC).", "r²SCAN relaxation of a bulk crystal, in our DFT code, 2 runs (1 atoms): 4 to 5 s each on 8 vCPUs (AMD EPYC).", "r²SCAN relaxation of the bulk crystals on their common plane lattice, in our DFT code (6 atoms): 80 s on 16 vCPUs (Intel Xeon).", "search for the stack's forms with the learned potentials PET-MAD-XS and PET-MAD, 2 runs (230 atoms): 1,061 to 1,390 s each on 16 vCPUs (AMD EPYC).", "r²SCAN relaxation of the stack, in our DFT code, 6 runs (227 to 230 atoms): 41 to 80 s each on one H100.", "r²SCAN single point of a strained bulk crystal, in our DFT code, 2 runs (1 to 6 atoms): 32 to 74 s each on 16 vCPUs (AMD EPYC).", "r²SCAN single point, in our DFT code, 4 runs (80 to 230 atoms): 55 to 249 s each on one H100.", "r²SCAN relaxation of one of the parted halves, in our DFT code, 2 runs (80 to 90 atoms): 212 to 529 s each on 16 vCPUs (Intel Xeon).", "r²SCAN single point, in our DFT code (90 atoms): 2,590 s on 16 vCPUs (Intel Xeon).", "PBEsol relaxation of a bulk crystal, in our DFT code (6 atoms): 32 s on 16 vCPUs (AMD EPYC).", "PBEsol relaxation of a bulk crystal, in our DFT code (1 atoms): 6 s on 8 vCPUs (AMD EPYC).", "PBEsol single point, in our DFT code, 5 runs (80 to 230 atoms): 16 to 68 s each on one H100.", "RPBE relaxation of a bulk crystal, in our DFT code (6 atoms): 37 s on 16 vCPUs (AMD EPYC).", "RPBE relaxation of a bulk crystal, in our DFT code (1 atoms): 6 s on 8 vCPUs (AMD EPYC).", "RPBE single point, in our DFT code, 4 runs (90 to 230 atoms): 26 to 71 s each on one H100.", "r²SCAN relaxation of one of the parted halves, in our DFT code, 2 runs (140 to 150 atoms): 21 to 24 s each on one H100.", "r²SCAN single point, in our DFT code, in which at least one calculation stopped for want of memory: 592 s on 16 vCPUs (AMD EPYC).", "PBEsol single point, in our DFT code, in which at least one calculation stopped for want of memory: 1,084 s on 16 vCPUs (Intel Xeon).", "RPBE single point, in our DFT code (80 atoms): 805 s on 16 vCPUs (AMD EPYC).", "r²SCAN transmission in our DFT code (418 atoms): 269 s on one H100.", "PBEsol transmission in our DFT code (418 atoms): 220 s on one H100.", "LAK transmission in our DFT code (418 atoms): 357 s on one H100."]}